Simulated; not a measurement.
{"formula": "Y2ScRu3", "space_group": "Cmmm", "property": "Mössbauer parameters", "of": {"nucleus": "99Ru"}, "method": {"name": "r²SCAN", "program": "dft", "known_error": "In our tests its isomer shifts missed 11 measured ones by 0.06 mm/s on average, of a range of 1.9."}, "notes": ["The parameters are for atoms at rest. Velocities are for the γ ray of 89.4 keV. The coupling is eQVzz, for the excited level's tabulated quadrupole moment Q of +231 mb (Stone, IAEA, INDC(NDS)-0833, 2021). A site's number counts its element's sites in the structure's order.", "The isomer shift is against Ru metal, from the density at the nucleus by a straight line that is fitted to the measured shifts of 11 sites. Four of those are complex ions, which we calculated in salts of our own choice. We haven't compared this nucleus's calculated couplings with measured ones.", "Where the asymmetry is near 1, the signs and Vzz's axis say little."], "values": {"sites": {"Ru1": {"isomer_shift_mm_per_s": -0.18, "quadrupole_coupling_mm_per_s": 0.15, "Vzz_1e21_V_per_m2": 2.0, "asymmetry": 0.79, "Vzz_axis": "along a"}, "Ru2": {"isomer_shift_mm_per_s": -0.18, "quadrupole_coupling_mm_per_s": 0.09, "Vzz_1e21_V_per_m2": 1.12, "asymmetry": 0.89, "Vzz_axis": "towards a neighbouring Y"}}, "mean_isomer_shift_mm_per_s": -0.18}, "structure": {"cell": {"a": 4.701, "b": 14.117, "c": 6.663}, "sites": [["Y", "2a", 0, 0, 0], ["Y", "2d", 0, 0, 0.5], ["Y", "4i", 0, 0.3334, 0], ["Sc", "4j", 0, 0.3304, 0.5], ["Ru", "4l", 0, 0.5, 0.258], ["Ru", "8n", 0, 0.1701, 0.2613]], "relaxed_in": "r²SCAN", "starting_structure": "a calculated one from the Alexandria database"}, "ground_state": {"method": "r²SCAN", "program": "dft", "energy_above_hull_meV_per_atom": 49, "magnetic_order": "none"}, "notes_on_the_results": {"notes": ["At Ru2, a coarser mesh of k-points changes the quadrupole coupling by 0.01 mm/s.", "By Löwdin's projections, Ru1's d orbitals hold 7.59 electrons, and dxy + dx²−y² − (dxz + dyz)/2 − dz² is −0.01, with z along the axis of Vzz; Ru2's d orbitals hold 7.59 electrons, and dxy + dx²−y² − (dxz + dyz)/2 − dz² is −0.01, with z along the axis of Vzz. These counts move charge from anions to cations, so they compare only between sites with like neighbours, and to about 0.03 electron. A positive imbalance makes Vzz more positive, but uneven p orbitals, which aren't counted, often outweigh it."]}, "run_times": {"this_property": ["r²SCAN single point with electric field gradients, 2 runs (12 atoms): 13 s (432 k-points) and 45 s (900 k-points) on 16 vCPUs (Intel Xeon).", "r²SCAN single point (12 atoms, 432 k-points): 10 s on 16 vCPUs (AMD EPYC).", "Together these used 18 vCPU-minutes."]}}